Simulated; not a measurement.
{"formula": "Ba2ZnO3", "space_group": "C2/c", "property": "self-trapping of a carrier as a small polaron", "of": {"carrier": "electron"}, "method": {"name": "r²SCAN supercell at one k-point, searched from several distortions in PBEsol, with the carrier's self-interaction avoided by taking its energy from an orbital of the distorted, neutral cell and its forces from a run with a twentieth of it, and corrected for the cell's size", "program": "VASP 6.6.1, with our DFT code for the permittivities, and pydefect 0.10.1 for the correction", "known_error": "In 34 cases in oxides and halides, of which only three were free holes, it agreed with measurement on whether a carrier traps itself."}, "notes": ["The supercell has 72 atoms, and its images lie 10.5 Å apart. In that cell, at one mean-value k-point, away from Γ, VASP relaxed four starting distortions with PBEsol, and then with r²SCAN the lowest that stayed localised. In r²SCAN, at that k-point, the undistorted cell's lowest empty orbital is 57% on Ba, 29% on O and 14% on Zn, counting only what lies within spheres about the atoms, which would miss much of it if it is s-like. The electron's level is the energy of the lowest empty orbital of the distorted, neutral cell.", "The remaining notes are on the crystal's structure and ground state.", "The gap in r²SCAN is typically 20 to 30% too narrow, by our tests."], "caution": "Some of these results are doubtful; see the notes after them.", "structure": {"cell": {"a": 5.849, "b": 11.374, "c": 12.585, "beta": 93.29}, "sites": [["Ba", "8f", 0.2336, 0.2051, 0.3474], ["Ba", "8f", 0.2409, 0.1037, 0.925], ["Zn", "8f", 0.2294, 0.4983, 0.8362], ["O", "4e", 0, 0.003, 0.25], ["O", "4e", 0, 0.4063, 0.25], ["O", "8f", 0.1818, 0.3297, 0.8669], ["O", "8f", 0.2271, 0.0985, 0.5352]], "relaxed_in": "r²SCAN", "starting_structure": "a measured one from the Crystallography Open Database"}, "values": {"trapping_energy_eV": null}, "ground_state": {"method": "r²SCAN", "program": "our DFT code", "energy_above_hull_meV_per_atom": 0, "magnetic_order": "none"}, "notes_on_the_results": {"notes": ["The numbers below aren't settled, and the electron may not be trapped at all, since it is spread over many atoms, and bound only by the correction for the cell's size.", "The electron may trap itself, but gains only 0.15 eV over a free one at the conduction-band bottom, which is within this method's error. Its level lies 1.72 eV below that edge, and the distortion costs 1.57 eV of that. But little of this electron lies on any one atom. Beside defects, such electrons came out up to 1 eV deeper than in HSE06, so it may really be free.", "19% of its orbital is on one O, with 30% in all on two Zn and 20% in all on two more O nearby. The first O's 2 bonds to Zn, of 2.00 Å, lengthen by between 0.11 and 0.15 Å, and its 4 bonds to Ba, of 2.74 to 2.90 Å, shorten by between 0.00 and 0.31 Å. The O moves 0.44 Å relative to those neighbours.", "These energies already include pydefect's correction for the cell's small size, mostly for the ions' polarisation beyond it. It lowers the electron's energy by 0.32 eV and deepens its level by 0.67 eV, but those parts depend on the supercell, and only the totals belong to the crystal. The correction uses a high-frequency permittivity of 3.9 to 4.1 by axis, and a static permittivity of 17 to 22 by axis.", "Starting from a distortion around Ba didn't leave the electron there in PBEsol.", "Hopping barrier: not settled, since the carrier's equivalent sites lie too far apart for this cell."]}, "run_times": {"this_property": ["Our DFT code, r²SCAN single point (24 atoms, 24 k-points): 13 s on 4 vCPUs (AMD EPYC).", "Our DFT code, r²SCAN DFPT Γ-point phonons, permittivity and Born charges with their ground state (24 atoms, 24 k-points, further k-points of its own for the field's response): 72 s on 16 vCPUs (AMD EPYC).", "pydefect, finite-size charge corrections, 4 runs: 3 to 6 s each on 4 vCPUs (AMD EPYC), summing to 17 s."]}}